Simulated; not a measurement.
{"formula": "CuNb3O8", "space_group": "P2_1/c", "property": "point defect", "of": {"defect": "Nb on Cu's site"}, "method": {"name": "r²SCAN supercell at one k-point, searched from several starting structures in PBEsol, relaxed in VASP, given its energies by single points in our DFT code, corrected for its size, and set against HSE06's band edges", "program": "VASP 6.6.1 for the supercells' structures, with our DFT code for their energies, our DFT code for the band edges and the permittivity, and pydefect 0.10.1 for the correction", "known_error": "This sort of defect wasn't checked systematically, but donors' levels deeper than 0.1 eV were 0.4 eV from measured ones on average, and anion vacancies' 0.6 eV; formation energies were 0.5 eV off for Schottky and Frenkel pairs, nearly all in halides, and a like calculation of neutral oxygen vacancies was 0.8 eV off. All those tests but the oxygen vacancies' had VASP's energies for the supercells, and not our DFT code's. The cells weren't relaxed again in our DFT code, which would usually change the energies only slightly. A capture's relaxation and emission peak are more sensitive to that."}, "notes": ["Charges from +4 to 0 were calculated, in a supercell of 96 atoms whose images lie 9.1 Å apart. There, at one mean-value k-point, away from Γ, VASP relaxed 20 defect structures with PBEsol, and then, with r²SCAN, the best at each charge that the defect held. A relaxation stops, often at its first step in the second functional, once it is predicted to gain under 4 meV more in the first or 8 meV in the second, and that gain is counted. One that runs out of steps may have up to 50 meV left. The size correction (after Kumagai and Oba) uses a static permittivity of 28 to 54 by axis.", "The remaining notes are on the crystal's structure and ground state.", "r²SCAN binds monovalent Cu in oxides too weakly against divalent Cu and the metal, by about 0.1 eV for each Cu atom in our test against measurement. So it makes Cu₂O unstable against CuO and Cu, though the real one is stable.", "r²SCAN puts Cu's and Ag's filled d levels too high, so such a compound's gap is typically 0.8 to 1.5 eV too narrow, and can close."], "caution": "Some of these results are doubtful; see the notes after them.", "values": {"host_band_gap_eV": 1.77, "stable_charges": null, "transition_levels": [{"charges": "+4/+3", "above_valence_band_eV": null, "below_conduction_band_eV": null}, {"charges": "+3/+2", "above_valence_band_eV": null, "below_conduction_band_eV": null}, {"charges": "+2/0", "above_valence_band_eV": 1.34, "below_conduction_band_eV": 0.43}], "formation_energy_with_fermi_level_at_valence_band_top_eV": {"+4": -0.41, "+3": 0.66, "+2": 1.82, "+1": null, "0": 4.5}, "formation_energy_with_fermi_level_in_mid_gap_eV": 3.14, "growth_for_these_energies": {"favours_the_defect": "most", "chemical_potentials_from_elements_at_0_K_eV": {"Nb": -6.26, "Cu": 0.0}, "in_equilibrium_with": ["the phases into which the crystal would decompose, in its place", "elemental Cu", "solid CuO from the Materials Project", "solid Nb₂O₅ from the Materials Project"]}, "unpaired_electrons": {"+4": 0, "+3": 1, "+2": null, "0": 0}, "capture_of_a_carrier": {"charge_before": 3, "captures": "hole", "zero_phonon_line_eV": 1.07, "relaxation_energy_eV": null, "mean_phonon_energy_meV": null, "huang_rhys_factor": null, "classical_barrier_to_nonradiative_capture_eV": null, "emission_peak_if_radiative_eV": null, "emission_width_at_300_K_eV": null}}, "structure": {"cell": {"a": 7.523, "b": 5.047, "c": 15.314, "beta": 107.35}, "sites": [["Cu", "4e", 0.2409, 0.244, 0.0801], ["Nb", "4e", 0.0164, 0.7448, 0.1645], ["Nb", "4e", 0.2478, 0.7494, 0.4242], ["Nb", "4e", 0.4911, 0.2378, 0.3324], ["O", "4e", 0.0032, 0.0692, 0.0987], ["O", "4e", 0.0849, 0.581, 0.7844], ["O", "4e", 0.1475, 0.0734, 0.4527], ["O", "4e", 0.2349, 0.6025, 0.1549], ["O", "4e", 0.2782, 0.0781, 0.8452], ["O", "4e", 0.3507, 0.6028, 0.5387], ["O", "4e", 0.416, 0.0724, 0.2182], ["O", "4e", 0.4585, 0.5737, 0.8995]], "relaxed_in": "r²SCAN", "starting_structure": "a calculated one from the Materials Project"}, "ground_state": {"method": "r²SCAN", "program": "our DFT code", "energy_above_hull_meV_per_atom": 18, "magnetic_order": "none"}, "notes_on_the_results": {"notes": ["Aligned by the mean electrostatic potential, HSE06's valence-band top lies 0.70 eV below r²SCAN's, and its conduction-band bottom 0.24 eV above r²SCAN's, whose gap is 0.84 eV with the supercell's settings. Unless it is said below, a deep level stays put while those edges move, so its depth changes by that edge's shift.", "The formation energies and levels are from single points in our DFT code with r²SCAN, at the same k-point, on the structures that VASP relaxed: the perfect cell's and the defect's at charges of +4, +3, +2, +1 and 0, and also as the trapped electron distorts it. The elements' energies are our DFT code's too, as the chemical potentials are. The structures, the spins, the orbitals that decide which states count and the relaxation that follows a capture are VASP's. So are r²SCAN's own gap and band edges above, and the energy by which the perfect crystal traps a carrier, which therefore compares only roughly with the energies here.", "The level (+2/0) takes more than one electron at once, but a charge between may be stable, so a negative U isn't shown.", "At a charge of +4, it has 6 O at 1.91 to 2.18 Å, where Cu had 6 O at 2.08 to 2.37 Å. At a charge of +3, with one unpaired electron and 55% of the atoms' spin on one Nb, it has 6 O at 1.93 to 2.17 Å, where Cu had 6 O at 2.08 to 2.37 Å. At a charge of +2, it has 6 O at 1.95 to 2.18 Å, where Cu had 6 O at 2.08 to 2.37 Å, and lies 0.3 Å off the site. At a charge of 0, it has 6 O at 2.07 to 2.17 Å, where Cu had 6 O at 2.08 to 2.37 Å, and lies 0.3 Å off the site.", "These energies put the crystal 18 meV per atom above its competing phases of other formulas, which is within the functional's error, so it is taken as level with them, which narrows the chemical potentials' range or fixes them.", "At a charge of +3 the defect can capture a hole from the valence-band top, which frees 1.07 eV. The energy that the atoms then give to phonons is uncertain, since before they move the captured carrier may lie partly in a band, so it isn't given, and nor is what follows from it. Any error in HSE06's gap passes into these energies. Transitions within Nb's own d or f shells weren't calculated. The hole is taken from its band's edge, though by this method it first traps itself in this crystal, by perhaps 0.16 eV, which would lower the zero-phonon line by as much.", "Where Nb has a partly filled d or f shell, its levels are less sure, since r²SCAN misplaces such a shell. The spin isn't settled, since with two unpaired electrons the charge of +2 lies only about 0.03 eV higher than with none. No run was made at a negative charge, since the search stops where PBEsol shows no level of the defect's own for more electrons, so such a state isn't ruled out. Not every starting structure settled in the search for a distortion that traps an electron at a charge of +4, so a lower state at a charge of +3 may have been missed.", "At a charge of +3 the search for a trapped electron found one that is bound, but its level reached the gap's other edge, where this method can't follow it.", "O₂ is taken as no richer than at 1000 K and 1 bar, and all else is at 0 K. With the Fermi level near enough to the valence-band top its energy is below zero, so it would form until it had pushed the Fermi level back.", "The charge +3 is stable by only 0.04 eV, which is within this method's error, so it may not be stable at all. Each charge's spin was chosen at a k-point that splits degenerate levels, and in PBEsol unless another came close there, so a higher one may be the true one. Only the nearest neighbours are listed, so longer bonds may be left out.", "At some charges this defect may be lower with a carrier that traps itself beside it, since such a trap wasn't sought at every charge. So the values that this is likeliest to change aren't given, and the others are for the structures that were found."]}, "run_times": {"this_property": ["Our DFT code, r²SCAN single point (48 atoms, 18 k-points): 26 s on 4 vCPUs (AMD EPYC).", "Our DFT code, HSE06 single point with band energies (48 atoms, 32 k-points, bands at 2 k-points): 9.2 min on 32 vCPUs (AMD EPYC).", "Our DFT code, r²SCAN single point with band energies (48 atoms, 36 k-points, bands at 4 k-points): 18 s on 16 vCPUs (AMD EPYC).", "Our DFT code, r²SCAN DFPT Γ-point phonons, permittivity and Born charges with their ground state (48 atoms, 48 k-points, further k-points of its own for the field's response): 11 min on 16 vCPUs (AMD EPYC).", "pydefect, finite-size charge corrections, 33 runs: 2 to 9 s each on 4 vCPUs, summing to 1.8 min.", "Our DFT code, r²SCAN single point, 7 runs (96 atoms, 1 k-point): from 29 s (charged cell) to 2.5 min (spin-polarised, charged cell) on 4 vCPUs (Intel Xeon), summing to 9.8 min.", "Our DFT code, r²SCAN single point with band energies (48 atoms, 36 k-points, bands at 12 k-points): 57 s on 4 vCPUs (Intel Xeon).", "Its runs, timed or not, include those on the perfect crystal, and any on an element, but not those behind its hull of competing phases."]}}